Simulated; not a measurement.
{"formula": "YPdSb2", "space_group": "P4/nmm", "property": "Mössbauer parameters", "of": {"nucleus": "121Sb"}, "method": {"name": "r²SCAN", "program": "dft", "known_error": "In our tests its isomer shifts missed 16 measured ones by 0.5 mm/s on average, and its quadrupole couplings missed 83 measured ones of various elements, three of them Sb's, by 10% in the median."}, "notes": ["The parameters are for atoms at rest. Velocities are for the γ ray of 37.13 keV. The coupling is eQVzz, for the ground level's tabulated quadrupole moment Q of −543 mb (Stone, IAEA, INDC(NDS)-0833, 2021). A site's number counts its element's sites in the structure's order.", "The isomer shift is against InSb, from the density at the nucleus by a straight line that is fitted to the measured shifts of 16 sites. In our tests that line put InSb itself at +0.47 mm/s, and not at zero. How well it ranks similar crystals hasn't been tested.", "Spin–orbit coupling is left out, which can move the gradients at and beside Sb. In our tests it moved some heavy elements' by next to nothing, and Bi's in Bi₂Se₃ by over half."], "structure": {"origin_choice": 2, "cell": {"a": 4.426, "c": 9.611}, "sites": [["Y", "2c", 0.25, 0.25, 0.2486], ["Pd", "2a", 0.75, 0.25, 0], ["Sb", "2b", 0.75, 0.25, 0.5], ["Sb", "2c", 0.25, 0.25, 0.8407]], "relaxed_in": "r²SCAN", "starting_structure": "a calculated one from the Alexandria database"}, "values": {"sites": {"Sb1": {"isomer_shift_mm_per_s": -1.43, "quadrupole_coupling_mm_per_s": 13.65, "Vzz_1e21_V_per_m2": -31.1, "asymmetry": 0, "Vzz_axis": "along c"}, "Sb2": {"isomer_shift_mm_per_s": 0.96, "quadrupole_coupling_mm_per_s": -4.86, "Vzz_1e21_V_per_m2": 11.1, "asymmetry": 0, "Vzz_axis": "along c"}}, "mean_isomer_shift_mm_per_s": -0.23}, "ground_state": {"method": "r²SCAN", "program": "dft", "energy_above_hull_meV_per_atom": 73, "magnetic_order": "none"}, "notes_on_the_results": {"notes": ["By Löwdin's projections, Sb1's valence shell holds 1.69 s and 3.41 p electrons, of which the p orbital along the axis of Vzz holds 1.36 electrons, and the two across it 1.03 each on average; Sb2's valence shell holds 1.56 s and 3.62 p electrons, of which the p orbital along the axis of Vzz holds 1.14 electrons, and the two across it 1.24 each on average. These counts move charge from anions to cations, so they compare only between sites with like neighbours, and to about 0.03 electron. In our tests such counts followed large changes of a gradient, but not always those of about 10%. In a few test crystals an s electron was worth about −19 mm/s of shift, and a p electron +1."]}, "run_times": {"this_property": ["r²SCAN single point with electric field gradients (8 atoms, 2,028 k-points): 12 s on 16 vCPUs (AMD EPYC).", "r²SCAN single point with electric field gradients (8 atoms, 968 k-points): 20 s on 4 vCPUs (AMD EPYC).", "r²SCAN single point (8 atoms, 486 k-points): 23 s on 4 vCPUs (AMD EPYC).", "Together these used 6.1 vCPU-minutes."]}}